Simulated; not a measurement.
{"film": "densified amorphous SiO₂", "gas": "CH₄", "method": "Plane-wave PAW DFT in VASP 6.6.1, at Γ, in fixed periodic cells with one neutral molecule or atom of the gas. The learned potential PET-MAD-S 1.6, with D3, proposed the sites and paths, and chose the optimiser's steps. Any structure here was then relaxed on r²SCAN+rVV10's own forces, with a cutoff of 400 eV and VASP's standard PAW datasets for most non-metals. Those settings also gave the vibrations, and leave multiple bonds such as N₂'s about 1% too long. Energies are single points at those structures, with more accurate datasets and a cutoff of 600 eV, in r²SCAN+rVV10, rev-vdW-DF2, PBE0-D3(BJ) and r²SCAN. The last lacks long-range dispersion, and any of them may prefer another site or path than the first's. Spin is assumed to be absent. Energies have no zero-point or thermal term, unless they say so.", "cells": "The film is modelled by 5 periodic cells, with no surface, which were chosen from 12 for a low energy and a wide gap. Each was built from chosen groups, with no dangling bond, by Wooten, Winer and Weaire's bond switching on our own rough springs, at a chosen 2.7 g/cm³, so its chemistry is assumed, and a deposited film has more defects. The learned potential PET-MAD-S 1.6 then relaxed each, with or without a brief anneal, and kept whichever of 40 or more local disturbances lowered it, and r²SCAN+rVV10 relaxed it to zero stress. This case tried 5 of them, with their atoms relaxed again in VASP.", "check_against_measurements": "This case has no verdict of its own. r²SCAN+rVV10's medians, with zero-point energy, were compared with measurements by marks that were set beforehand. For He, Ne, H₂, O₂, Ar and N₂ in plain, melt-quenched amorphous SiO₂ they're 0.07 eV from silica glass's heats of solution on average, and five bind too strongly. That passes the mark of 0.1 eV, but is 64% of their mean size, so it shows little more than that they're small. SiO₂ of ordinary density that was built by bond switching does the same.", "known_errors": "These are in r²SCAN+rVV10, with percentages of the values' mean size. A case's cells scatter by 0.12 eV (33%) on average, as a standard deviation, so a median of five is itself rough. In cells of 22 films, nearly all of light elements, eight k-points, relaxing at the final settings, or single points in a second code (our DFT code) each moved the value by at most 0.006 eV (under 2%) on average, as did eight copies of the cell with one molecule, in the learned potential. A harder search from another seed found a site more than 0.05 eV lower in 1 of 30 cells, by 0.38 eV (57% of that one).", "film_alone": {"atoms_in_a_cell": {"Si": 40, "O": 80}, "density_g_per_cm3": 2.55, "median_gap_at_Γ_eV": {"r²SCAN+rVV10": 6.13, "rev-vdW-DF2": 5.42, "PBE0-D3(BJ)": 8.2, "r²SCAN": 6.24}}, "definitions": "A cell's energy of solution is that of moving one molecule or atom from the vacuum to the lowest site found in that cell, and is negative where it binds. The gas has to stay whole, with no new covalent bond, though it may bind to a metal's ion, and H₂O, NH₃, HF and H₂ to any cation. The potential relaxed it from dozens of starts in each cell, and r²SCAN+rVV10 from the lowest few of those. A real film also has rare sites that cells so small lack, which could hold the first of a gas more tightly. The gas's vibrations are harmonic, with the film held. One whose force constant is negative or under 0.05 eV/Å² is listed as soft, and is raised to that wherever it's used. The film's strain energy is that of its atoms as they stand, with the gas taken away, minus the relaxed film's. Two of the film's atoms count as bonded up to 0.33 Å beyond their covalent radii's sum, but not a metal to a metal, Si or Ge, nor two cations that only share an edge. A bond is listed as broken or made only if their distance also changes by more than 0.5 Å.", "cells_with_a_value": 5, "free_gas_in_r²SCAN+rVV10": {"bonds_Å": [1.09, 1.09, 1.09, 1.09], "wavenumbers_per_cm": [1320, 1320, 1320, 1560, 1560, 3020, 3140, 3140, 3150]}, "median_energy_of_solution_eV": {"r²SCAN+rVV10": 0.03, "rev-vdW-DF2": 0.21, "PBE0-D3(BJ)": 0.07, "r²SCAN": 0.36}, "methods_with_dispersion_agree": {"on_the_sign": true, "spread_eV": 0.18}, "r²SCAN+rVV10's_median_with_the_gas's_zero-point_energy_eV": 0.14, "by_cell": {"cell 1": {"energy_above_the_free_gas_eV": {"r²SCAN+rVV10": 0.4, "rev-vdW-DF2": 0.55, "PBE0-D3(BJ)": 0.42, "r²SCAN": 0.73}, "r²SCAN+rVV10": {"zero-point_energy_above_the_free_gas's_eV": 0.12, "gas's_wavenumbers_per_cm": [140, 200, 220, 310, 320, 480, 1320, 1330, 1350, 1550, 1570, 3030, 3160, 3220, 3250], "gas's_bonds_Å": [1.08, 1.083, 1.085, 1.094], "nearest_contacts_Å": "H···O 2.18, H···O 2.33, H···O 2.37, H···O 2.41, H···O 2.49, H···O 2.56", "gas's_Bader_charge": 0.01, "from_its_centre_to_the_untouched_film's_nearest_atom_Å": 2.45, "film's_largest_move_Å": "O 0.39", "film's_strain_energy_eV": 0.24, "film's_bonds_changed": "none", "gas's_atoms_from_its_centre_Å": "C 0.00 0.00 0.00; H -0.42 -0.88 0.46; H 0.77 0.39 0.66; H -0.78 0.76 -0.14; H 0.42 -0.27 -0.96", "film's_atoms_within_4_Å_of_that_centre": "O -2.54 -0.80 0.97; O 1.95 1.46 -1.48; O 2.43 -1.62 0.08; O -1.79 -1.89 -1.45; O 0.91 -1.85 2.22; O 1.56 2.57 0.85; Si -2.94 -1.24 -0.54; O -0.51 1.52 -2.86; Si 0.77 2.31 -2.24; O -1.84 1.23 2.52; Si 2.69 2.15 -0.22; O 0.11 3.29 -1.13; O 1.74 -1.71 -2.50; Si 2.06 -2.56 1.33; Si -3.07 0.40 1.92; Si 0.44 3.63 0.43; O -3.45 0.09 -1.30; Si 2.97 -1.74 -1.44; O -0.72 3.41 1.53; Si -0.86 2.48 2.87; O 0.59 1.98 3.41"}}, "cell 2": {"energy_above_the_free_gas_eV": {"r²SCAN+rVV10": -0.22, "rev-vdW-DF2": -0.11, "PBE0-D3(BJ)": -0.19, "r²SCAN": 0.09}, "r²SCAN+rVV10": {"zero-point_energy_above_the_free_gas's_eV": 0.07, "gas's_wavenumbers_per_cm": ["soft", 120, 150, 180, 200, 280, 1300, 1300, 1320, 1530, 1540, 3040, 3150, 3160, 3200], "gas's_bonds_Å": [1.084, 1.09, 1.09, 1.09], "nearest_contacts_Å": "H···O 2.52, H···O 2.57, H···O 2.61, H···O 2.61, H···O 2.62, H···O 2.63", "gas's_Bader_charge": 0.01, "from_its_centre_to_the_untouched_film's_nearest_atom_Å": 2.97, "film's_largest_move_Å": "O 0.10", "film's_strain_energy_eV": 0.02, "film's_bonds_changed": "none", "gas's_atoms_from_its_centre_Å": "C 0.00 0.00 0.00; H -0.39 0.56 -0.85; H 0.28 0.69 0.79; H 0.87 -0.57 -0.33; H -0.76 -0.68 0.38", "film's_atoms_within_4_Å_of_that_centre": "O -0.16 -2.66 -1.51; O 0.48 -0.73 2.98; O -1.48 2.30 1.61; O 0.53 3.22 0.03; O -3.29 -0.22 -0.08; O 2.58 0.72 1.94; O -0.40 -0.64 -3.37; Si 2.11 -0.56 2.79; O 2.51 -0.51 -2.47; O 0.95 -3.46 0.82; O -1.17 1.84 -2.99; O 1.48 1.90 -2.82; O 2.98 2.25 -0.12; O 2.78 -2.44 -0.59; Si -0.62 3.60 1.11; Si -0.40 -2.24 -3.06; Si -0.09 -3.80 -0.36; O 2.69 -1.85 2.00; Si 3.64 1.10 0.77; O -2.83 -0.02 -2.69; Si 3.47 -1.21 -1.35; O 3.93 -0.14 -0.23; Si -1.61 0.42 -3.62"}}, "cell 3": {"energy_above_the_free_gas_eV": {"r²SCAN+rVV10": 0.11, "rev-vdW-DF2": 0.23, "PBE0-D3(BJ)": 0.15, "r²SCAN": 0.44}, "r²SCAN+rVV10": {"zero-point_energy_above_the_free_gas's_eV": 0.11, "gas's_wavenumbers_per_cm": [120, 180, 240, 280, 350, 370, 1320, 1330, 1330, 1550, 1560, 3050, 3160, 3190, 3230], "gas's_bonds_Å": [1.082, 1.085, 1.089, 1.089], "nearest_contacts_Å": "H···O 2.25, H···O 2.37, H···O 2.42, H···O 2.44, H···O 2.51, H···O 2.61", "gas's_Bader_charge": 0.0, "from_its_centre_to_the_untouched_film's_nearest_atom_Å": 2.84, "film's_largest_move_Å": "O 0.13", "film's_strain_energy_eV": 0.09, "film's_bonds_changed": "none", "gas's_atoms_from_its_centre_Å": "C 0.00 0.00 0.00; H -0.22 -0.37 1.00; H 1.02 -0.27 -0.29; H -0.11 1.08 0.00; H -0.69 -0.43 -0.72", "film's_atoms_within_4_Å_of_that_centre": "O 0.19 1.31 -2.60; O -0.24 -2.87 0.73; O -2.94 0.17 0.44; O 1.98 0.68 2.15; O -1.97 1.90 -1.35; O 2.13 -1.86 1.17; O 0.94 2.73 1.09; O -1.32 -2.51 -1.67; Si -1.51 -3.18 -0.20; Si 2.59 -0.79 2.30; Si -3.27 1.17 -0.78; Si 2.32 2.17 1.70; O 0.95 -1.75 -3.00; Si -1.03 2.37 -2.55; Si 1.21 -3.18 1.32; O 2.83 0.68 -2.25; O -1.49 0.87 3.33; Si 1.75 1.66 -2.92; O -2.82 -2.51 0.48; Si -3.48 -1.19 1.15"}}, "cell 4": {"energy_above_the_free_gas_eV": {"r²SCAN+rVV10": -0.15, "rev-vdW-DF2": -0.03, "PBE0-D3(BJ)": -0.13, "r²SCAN": 0.15}, "r²SCAN+rVV10": {"zero-point_energy_above_the_free_gas's_eV": 0.08, "gas's_wavenumbers_per_cm": [100, 120, 180, 230, 250, 380, 1310, 1320, 1330, 1540, 1560, 3040, 3150, 3170, 3180], "gas's_bonds_Å": [1.087, 1.089, 1.089, 1.09], "nearest_contacts_Å": "H···O 2.46, H···O 2.50, H···O 2.51, H···O 2.60, H···O 2.63, H···O 2.64", "gas's_Bader_charge": 0.01, "from_its_centre_to_the_untouched_film's_nearest_atom_Å": 2.91, "film's_largest_move_Å": "O 0.12", "film's_strain_energy_eV": 0.03, "film's_bonds_changed": "none", "gas's_atoms_from_its_centre_Å": "C 0.00 0.00 0.00; H -0.92 0.56 0.13; H 0.65 0.14 0.86; H 0.50 0.36 -0.90; H -0.22 -1.06 -0.11", "film's_atoms_within_4_Å_of_that_centre": "O 1.07 2.73 0.42; O -1.47 -1.32 2.39; O 3.04 0.74 0.02; O -1.82 -1.36 -2.17; O -3.17 -0.46 0.55; O -0.14 0.30 -3.28; O 2.61 -1.60 -1.28; O 1.25 -1.40 2.76; Si 2.45 2.26 -0.28; Si -0.53 -1.28 -3.17; O 0.52 -2.32 -2.52; Si -2.68 -1.76 1.40; O -2.03 -2.90 0.44; Si -0.24 -1.38 3.44; O 2.27 2.34 -1.90; Si 3.66 -0.40 -0.98; O 0.46 -3.90 0.57"}}, "cell 5": {"energy_above_the_free_gas_eV": {"r²SCAN+rVV10": 0.03, "rev-vdW-DF2": 0.21, "PBE0-D3(BJ)": 0.07, "r²SCAN": 0.36}, "r²SCAN+rVV10": {"zero-point_energy_above_the_free_gas's_eV": 0.11, "gas's_wavenumbers_per_cm": [110, 210, 220, 250, 340, 420, 1320, 1320, 1350, 1550, 1560, 3050, 3160, 3180, 3200], "gas's_bonds_Å": [1.086, 1.086, 1.089, 1.09], "nearest_contacts_Å": "H···O 2.35, H···O 2.45, H···O 2.48, H···O 2.49, H···O 2.49, H···O 2.61", "gas's_Bader_charge": 0.0, "from_its_centre_to_the_untouched_film's_nearest_atom_Å": 2.68, "film's_largest_move_Å": "O 0.21", "film's_strain_energy_eV": 0.1, "film's_bonds_changed": "none", "gas's_atoms_from_its_centre_Å": "C 0.00 0.00 0.00; H -0.82 -0.65 0.27; H 0.93 -0.49 0.28; H -0.09 0.95 0.53; H -0.01 0.19 -1.07", "film's_atoms_within_4_Å_of_that_centre": "O -0.01 -2.37 -1.57; O -0.62 -0.49 2.75; O 1.44 2.12 -1.62; O 3.03 0.56 0.07; O -1.90 2.56 0.18; O -3.06 0.54 -0.86; Si 2.53 2.02 -0.43; O -2.86 0.55 1.72; O -2.53 -2.10 -0.84; Si 1.01 -3.20 -0.63; O -1.79 -0.79 -2.81; O 1.08 -3.09 1.02; Si -3.09 1.50 0.43; O 1.94 2.79 0.85; O 1.23 1.38 2.98; Si -2.97 -0.80 -1.71; Si 0.79 -0.10 3.47; O -0.95 2.37 -2.63; Si -0.73 -2.03 -2.97; Si -2.22 -0.27 2.97; O 2.46 -2.66 -1.11; Si 0.61 2.32 -2.98"}}}, "run_times": ["r²SCAN+rVV10 relaxation and vibrations of the free gas, in VASP (5 atoms): 632 s on 16 vCPUs (Intel Xeon).", "single points in r²SCAN+rVV10, then rev-vdW-DF2, then r²SCAN, then PBE0-D3(BJ), in VASP, 16 runs (5 to 125 atoms): 166 to 2,157 s each on 16 vCPUs (AMD EPYC, Intel Xeon).", "r²SCAN+rVV10 relaxation of the film alone, in VASP, 11 runs (120 atoms): 204 to 3,792 s each on 16 vCPUs (AMD EPYC, Intel Xeon).", "the search for sites and paths with the learned potential PET-MAD-S 1.6, 5 runs (125 atoms): 5,875 to 8,275 s each on 16 vCPUs (AMD EPYC, Intel Xeon).", "r²SCAN+rVV10 relaxation of the gas at a site, in VASP, 11 runs (125 atoms): 162 to 322 s each on 16 vCPUs (AMD EPYC, Intel Xeon).", "r²SCAN+rVV10 search for the saddle at a top, in VASP, 20 runs (125 atoms): 280 to 1,116 s each on 16 vCPUs (AMD EPYC, Intel Xeon).", "r²SCAN+rVV10 relaxations from both sides of the highest top, in VASP, 5 runs (125 atoms): 1,599 to 2,708 s each on 16 vCPUs (AMD EPYC, Intel Xeon).", "single points in r²SCAN+rVV10, in VASP, 10 runs (120 atoms): 226 to 492 s each on 16 vCPUs (AMD EPYC, Intel Xeon).", "r²SCAN+rVV10 vibrations of the gas in the held film, in VASP, 10 runs (125 atoms): 1,255 to 2,195 s each on 16 vCPUs (AMD EPYC, Intel Xeon)."]}